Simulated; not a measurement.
{"formula": "Ca4MgSi2N6", "space_group": "Fddd", "property": "point defect", "of": {"defect": "Li on Mg's site"}, "method": {"name": "DD-RSH-CAM supercell at one k-point, with the atoms held where r²SCAN left them after a search in PBEsol, and corrected for its size", "program": "VASP 6.6.1, with our DFT code for the band gap and the permittivities, and pydefect 0.10.1 for the correction", "known_error": "Four deep acceptors' levels were 0.4 to 1.2 eV deeper than measured."}, "notes": ["Charges from +1 to −1 were calculated, in a supercell of 78 atoms whose images lie 9.6 Å apart. There, at one mean-value k-point, away from Γ, VASP relaxed seven defect structures with PBEsol, and then, with r²SCAN, the best at each charge that the defect held. A relaxation stops, often at its first step in the second functional, once it is predicted to gain under 4 meV more in the first or 8 meV in the second, and that gain is counted. One that runs out of steps may have up to 50 meV left. The size correction (after Kumagai and Oba) uses a static permittivity of 13 to 35 by axis.", "Only the nearest neighbours are listed, so longer bonds may be left out.", "The remaining notes are on the crystal's structure and ground state.", "The gap in r²SCAN is typically 20 to 30% too narrow, by our tests."], "caution": "Some of these results are doubtful; see the notes after them.", "values": {"host_band_gap_eV": 4.24, "stable_charges": [0, -1], "further_charges_may_be_stable": true, "transition_levels": [{"charges": "0/-1", "above_valence_band_eV": 0.82, "below_conduction_band_eV": 3.42}]}, "structure": {"origin_choice": 2, "cell": {"a": 7.559, "b": 9.624, "c": 19.273}, "sites": [["Ca", "16g", 0.125, 0.125, 0.2876], ["Ca", "16g", 0.125, 0.125, 0.4729], ["Mg", "8a", 0.125, 0.125, 0.125], ["Si", "16e", 0.4682, 0.125, 0.125], ["N", "16f", 0.125, 0.4852, 0.125], ["N", "32h", 0.0884, 0.371, 0.4481]], "relaxed_in": "r²SCAN", "starting_structure": "a guess, made by putting other elements into another crystal's structure, and relaxing or resizing it with learned potentials"}, "ground_state": {"method": "r²SCAN", "program": "our DFT code", "energy_above_hull_meV_per_atom": 0, "magnetic_order": "none"}, "notes_on_the_results": {"notes": ["VASP then ran DD-RSH-CAM on three of the defect's structures and on the perfect cell, with the atoms held. Those are the states that were stable in r²SCAN or might become so, and the hybrid hasn't tested any other charge. The valence-band top is the perfect cell's highest level, moved by r²SCAN's step from its k-point to the true top, and the gap of 4.2 eV is DD-RSH-CAM's by our DFT code. DD-RSH-CAM's share of exact exchange falls from 100% at short range to 21% at long range, which is the inverse of the crystal's electronic permittivity, and is half way between at 0.4 Å.", "As the Fermi level rises through the gap, the defect's charge goes from 0 to −1. (0/−1) lies 0.82 eV above the valence-band top and 3.42 eV below the conduction-band bottom. No positive state was found to be stable in the gap (but no starting structure put a second hole into the first one's distortion).", "Counting from the valence-band top, the study from r²SCAN's energies, in HSE06's gap of 3.6 eV, has (0/−1) at 0.58 eV. That puts (0/−1) 3.06 eV below HSE06's conduction-band bottom. That study's energy at a charge of 0 isn't plain r²SCAN's, whose self-interaction tends to spread a carrier. The trapped hole's energy is taken from its orbital, as calculated in the same structure without that carrier.", "At a charge of −1, it has 4 N at 2.21 Å and 2 Si at 2.56 Å, where Mg had 4 N at 2.14 Å and 2 Si at 2.59 Å. At a charge of 0, with one unpaired electron and 58% of the atoms' spin on two N, it has 4 N at 2.02 to 2.29 Å and 2 Si at 2.46 to 2.65 Å, where Mg had 4 N at 2.14 Å and 2 Si at 2.59 Å.", "At a charge of 0, DD-RSH-CAM leaves a force of 0.8 eV/Å, net of any in the perfect cell, on an atom, so that state might gain up to some tenths of an eV by relaxing. With self-interaction taken out, the study in r²SCAN traps a hole 0.58 eV from the valence-band top, at a charge of 0. Methods can differ by half an eV or more on such a carrier, even on one structure."]}, "run_times": {"this_property": ["Our DFT code, r²SCAN DFPT permittivity and Born charges with their ground state (26 atoms, 32 k-points, further k-points of its own for the field's response): 17 s on 16 vCPUs (AMD EPYC).", "Our DFT code, RPA@r²SCAN dielectric matrix at one q-point with its ground state (26 atoms, 2 k-points, 1,462 empty bands, 150 eV screening cutoff): 52 s on 16 vCPUs (Intel Xeon).", "Our DFT code, DD-RSH-CAM single point (26 atoms, 3×3×3 k-mesh): 61 s on 16 vCPUs (AMD EPYC).", "Our DFT code, DD-RSH-CAM's screened stand-in single point with band energies (26 atoms, 3×3×3 k-mesh, bands at 4 k-points): 2.2 min on 16 vCPUs (AMD EPYC).", "Our DFT code, r²SCAN single point (26 atoms, 32 k-points): 11 s on 4 vCPUs (AMD EPYC).", "Our DFT code, HSE06 single point with band energies (26 atoms, 3×3×3 k-mesh, bands at 4 k-points): 97 s on 16 vCPUs (AMD EPYC).", "Our DFT code, r²SCAN single point with band energies (26 atoms, 63 k-points, bands at 4 k-points): 18 s on 4 vCPUs (AMD EPYC).", "Our DFT code, r²SCAN DFPT Γ-point phonons, permittivity and Born charges with their ground state (26 atoms, 32 k-points, further k-points of its own for the field's response): 43 s on 16 vCPUs (AMD EPYC).", "pydefect, finite-size charge corrections, 11 runs: 3 to 4 s each on 4 vCPUs (AMD EPYC), summing to 34 s.", "Its runs, timed or not, include those on the perfect crystal, and the semilocal search for the defect's structures."]}}